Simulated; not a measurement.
{"formula": "Cu2RuO5", "space_group": "P4mm", "property": "one free layer's structure and bands, and the energy to peel it off the crystal", "method": {"name": "r²SCAN+rVV10", "program": "dft", "known_error": "Layers with moments or a Hubbard U are all but untested against measurement, and in our tests of r²SCAN+rVV10 on others its exfoliation energies lay within the wide scatter of measurements for three crystals and 35% under the one measurement for a fourth, the gaps of 11 monolayers were on average a fifth narrower than tunnelling spectra give on a substrate (which itself narrows them), and the ionisation energies of three dichalcogenides were within 0.15 eV of the usual values on a substrate, so that with the narrow gaps their affinities came out 0.4 to 0.6 eV too large, while wide-gap BN's ionisation energy was 1.5 eV too small."}, "notes": ["A layer's two faces differ, and the crystal's layers all point one way, so the free layer's energy includes that of the field across it, which the crystal lacks.", "The layer is polar, so its ionisation energies and affinities are for its lower face and then its upper one, by the heights in its structure.", "The layer's values leave out spin–orbit coupling.", "The free layer keeps the order of spins that it has within the crystal, and no other was tried.", "The shortest contact between the crystal's layers is O–O.", "The layer was relaxed with about 14 Å of vacuum between its images, keeping its symmetry, and wasn't tested for distortions or unstable vibrations. Its cell is converged to about 0.3% by its stress, with any steps made between relaxations in fixed cells.", "The space group and the ground state are the bulk crystal's, as are the sizes of the errors in the later notes, though their warnings about the method hold for the layer too.", "The remaining notes are on the crystal's structure and ground state.", "r²SCAN binds monovalent Cu in oxides too weakly against divalent Cu and the metal, by about 0.1 eV for each Cu atom in our test against measurement. So it makes Cu₂O unstable against CuO and Cu, though the real one is stable.", "Without a U, the gap in r²SCAN+rVV10 of a compound with moments on an open d shell can be several times too narrow.", "r²SCAN+rVV10 can choose the wrong magnetic order, or give one to a crystal that really has none."], "caution": "Some of these results are doubtful; see the notes after them.", "values": {"exfoliation_energy_meV_per_Å2": 9.4, "exfoliation_energy_meV_per_atom": 34, "exfoliation_energy_from_a_better_stacking_meV_per_Å2": 11.6, "layer_band_gap_eV": 0.68, "layer_gap_is_direct": false, "layer_least_direct_gap_eV": 1.12, "layer_valence_top_at": "X", "layer_conduction_bottom_at": "M", "layer_ionisation_energy_eV": [5.48, 6.34], "layer_electron_affinity_eV": [4.8, 5.66], "layer_step_in_vacuum_level_eV": 0.87, "layer_magnetic_order": "antiferromagnetic", "layer_thickness_between_outermost_nuclei_Å": 2.56, "layer_strain_when_freed_percent": 0.0, "layer_spacing_in_the_crystal_Å": 4.87, "shortest_contact_between_layers_Å": 3.02}, "structure": {"free_layer": {"layer_group_in_its_standard_setting": "p4mm", "cell": {"a": 5.375, "b": 5.375, "gamma": 90.0}, "columns": ["element", "x", "y", "height_Å", "moment_within_its_sphere_μB"], "atoms": [["Cu", 0.0, 0.5, -1.28, -0.55], ["Cu", 0.5, 0.0, -1.28, 0.55], ["Ru", 0.5, 0.5, -0.368, 0.0], ["O", 0.2723, 0.2723, -1.135, 0.0], ["O", 0.2723, 0.7277, -1.135, 0.0], ["O", 0.7277, 0.2723, -1.135, 0.0], ["O", 0.7277, 0.7277, -1.135, 0.0], ["O", 0.5, 0.5, 1.28, 0.0]], "relaxed_in": "r²SCAN+rVV10"}, "bulk_crystal": {"cell": {"a": 5.375, "c": 4.867}, "sites": [["Cu", "2c", 0.5, 0, 0], ["Ru", "1a", 0, 0, 0.1896], ["O", "1a", 0, 0, 0.5296], ["O", "4d", 0.2285, 0.2285, 0.0364]], "relaxed_in": "r²SCAN+rVV10", "starting_structure": "a calculated one from the Alexandria database"}}, "ground_state": {"method": "r²SCAN+rVV10", "program": "dft", "energy_above_hull_meV_per_atom": 179, "magnetic_order": "antiferromagnetic"}, "notes_on_the_results": {"notes": ["By an estimate from runs of rigid layers, the crystal would gain 2.3 meV/Å² by sliding its layers to another stacking.", "Where the edges lie is less sure than the gap, since other valleys may come close.", "The layer's gap in HSE06 isn't given, since that is set up only for a layer with a gap of its own whose two faces' vacuum levels differ by under 0.5 eV.", "The remaining notes are on the crystal's structure and ground state.", "The crystal's relaxation began in space group Cm with 8 atoms in the primitive cell, and ended within 0.03 Å of the higher symmetry of space group P4mm."]}, "run_times": {"this_property": ["r²SCAN+rVV10 single point, 6 runs (8 atoms, spin-polarised): from 12 s (288 k-points) to 39 s (36 k-points, cell with vacuum) on 16 vCPUs, summing to 2.0 min.", "r²SCAN+rVV10 single point (8 atoms, 36 k-points, spin-polarised, cell with vacuum): 21 s on 4 vCPUs (AMD EPYC).", "r²SCAN+rVV10 relaxation in a fixed cell, 3 runs (8 atoms, 36 k-points, spin-polarised, cell with vacuum): from 8 s to 11 s (both of those: 4 steps) on 16 vCPUs (AMD EPYC), summing to 29 s.", "r²SCAN+rVV10 single point with band energies, 2 runs (8 atoms, 36 k-points, spin-polarised, cell with vacuum): 10 s (bands at 12 k-points) and 22 s (bands at 66 k-points) on 16 vCPUs (AMD EPYC).", "Together these used 50 vCPU-minutes."]}}